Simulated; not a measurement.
{"material": "amorphous B₅₉C₄₁ at 1.864 g/cm³", "family": "covalent amorphous films", "design": {"base": "B", "second": "C", "second_percent": 41, "third": null, "third_percent": 0, "fourth": null, "fourth_percent": 0, "packing": 66}, "nominal_atomic_percent": {"B": 59.0, "C": 41.0}, "method": "One cell of this glass, which learned potentials quenched from the melt and DFT then relaxed. One cell's values scatter about the glass's. Springs hindered gas molecules from forming while it was hot, and where there is Si they also hinder any O from bonding to C or H. The density is an input. So fast a quench leaves far more dangling bonds than a real film has, and the composition may really crystallise or unmix. VASP then calculated the cells in r²SCAN+rVV10 at one k-point, without spin. A cell counts as relaxed if no force is over 0.15 eV/Å. A learned potential proposes how the ions follow a strain or a field, and directions in which it slides are pinned. That can leave one cell's modulus a fifth too high. The moduli are Voigt's averages, an upper bound. Neighbours are counted within 0.4 Å of the sum of their covalent radii but not across four-membered rings, and their means are over the atoms other than hydrogen. The mean bond length averages each kind of bond's median, and leaves out bonds to hydrogen. The formation energy is from the elements' crystals and molecules, whose runs had their own cutoff and k-meshes, with no correction. The electrons' responses are plain r²SCAN's. The spectrum is of independent electrons on a finer mesh, with the empty bands raised by HSE06's shift. The index is at 633 nm, from ε∞ in a finite field, with that spectrum's dispersion. A defect's absorption can pull a cell's index below √ε∞.", "check_against_measurements": {"summary": "Against measurements on deposited films, at their measured densities, this method's mean error, and its root-mean-square error in a change, were: Young's modulus 15% high and 31% (9 cases, and 4 with no value); index 31% high and 76% (10 cases, and 7 with no value); dielectric constant κ 4% low and 23% (13 cases, and 1 with no value). Over amorphous materials of all sorts, they were 1% high and 2% for 50 bond lengths, and 1% high and 13% for 53 coordination numbers. The index did no better than predicting no change. No formation energy or thermal conductivity was compared.", "properties": {"Young's modulus": {"bar": "missed, with an error in a change of 31%, against a bar of 22% and 143% for predicting no change", "least_change_taken_as_resolved": "37%"}, "dielectric constant κ": {"bar": "missed, with an error in a change of 23%, against a bar of 15% and 40% for predicting no change", "least_change_taken_as_resolved": "27%"}, "mean bond length": {"bar": "missed, with an error in a change of 2.7% among films, against a bar of 2% and 22% for predicting no change", "least_change_taken_as_resolved": "4%"}, "mean coordination number": {"bar": "missed, with an error in a change of 13% (15% among films), against a bar of 10% and 69% for predicting no change", "least_change_taken_as_resolved": "17%"}}, "failed": {"refractive index": "an error in a change of 76%, against a bar of 3.5% and 18% for predicting no change"}}, "atoms_in_the_cell": {"B": 60, "C": 42}, "density_g_per_cm3": 1.864, "youngs_modulus_gpa": 199.767, "mean_coordination": 3.922, "mean_bond_length_angstrom": 1.65, "formation_energy_ev_per_atom": 0.367, "pressure_gpa": -6.793, "bulk_modulus_gpa": 114.275, "shear_modulus_gpa": 82.641, "hse06_gap_between_levels_at_gamma_ev": 0.768, "failures": ["It gave no response to a field. Its ε∞ was very uneven or far too large, as a level in the gap can make it, and is left out."], "structure_from_the_learned_potential": {"cubic_cell_side_angstrom": 10.09, "positions_angstrom": {"B": [[1.06, 6.505, 6.489], [3.317, 6.154, 8.386], [4.781, 1.01, 2.606], [8.643, 6.097, 6.127], [0.504, 4.402, 9.972], [0.686, 9.48, 3.444], [3.356, 3.25, 2.971], [2.773, 7.032, 4.219], [4.105, 1.794, 6.464], [1.759, 6.822, 9.074], [6.653, 7.238, 8.452], [7.515, 1.657, 6.269], [9.847, 6.261, 0.615], [1.771, 4.518, 1.115], [5.545, 7.969, 6.097], [5.549, 3.773, 3.084], [2.316, 4.953, 8.591], [2.751, 9.444, 2.414], [1.093, 8.219, 1.198], [5.944, 8.775, 2.044], [6.059, 5.34, 6.873], [1.74, 10.006, 5.781], [4.344, 9.463, 4.001], [6.398, 8.289, 0.172], [4.991, 9.662, 8.18], [3.719, 0.028, 5.482], [6.392, 5.915, 4.554], [2.33, 1.595, 5.808], [3.57, 4.297, 5.578], [4.064, 7.317, 0.231], [5.475, 2.382, 4.702], [0.349, 8.609, 7.539], [1.623, 6.053, 2.978], [2.777, 8.62, 6.435], [3.174, 8.922, 8.271], [9.222, 9.266, 5.427], [7.656, 8.441, 7.329], [1.408, 0.961, 7.243], [6.278, 0.256, 6.048], [4.465, 5.69, 2.591], [9.439, 5.83, 4.415], [2.786, 1.31, 8.809], [9.442, 6.47, 8.385], [3.878, 6.093, 5.481], [4.122, 7.74, 2.066], [6.856, 0.085, 4.132], [2.88, 5.568, 6.798], [4.041, 9.866, 0.508], [9.722, 3.011, 6.76], [8.104, 4.805, 8.714], [9.489, 2.524, 8.439], [3.238, 5.352, 3.923], [2.648, 2.223, 7.356], [1.973, 3.336, 8.582], [2.604, 1.811, 1.26], [1.899, 4.052, 6.973], [8.815, 0.669, 6.916], [7.954, 7.588, 3.924], [1.656, 2.024, 9.921], [1.752, 3.189, 5.201]], "C": [[10.011, 1.578, 7.294], [0.497, 9.626, 4.845], [7.783, 8.952, 4.688], [0.537, 3.989, 6.044], [8.28, 3.434, 7.963], [0.547, 2.936, 9.428], [0.02, 5.472, 5.814], [0.651, 7.12, 7.947], [5.686, 9.906, 3.108], [3.287, 7.509, 8.98], [2.544, 3.276, 1.618], [9.331, 5.381, 9.53], [3.788, 0.123, 9.117], [0.068, 6.141, 3.096], [7.22, 2.999, 7.024], [7.146, 7.935, 1.52], [1.203, 9.266, 2.133], [4.338, 8.964, 6.727], [8.121, 7.362, 2.344], [3.512, 8.286, 3.376], [7.942, 6.164, 4.727], [4.923, 0.426, 6.768], [4.854, 3.224, 5.913], [6.776, 8.888, 5.87], [9.292, 6.56, 2.048], [6.043, 3.778, 6.654], [8.149, 6.778, 7.515], [3.714, 6.329, 1.399], [4.891, 8.567, 0.845], [6.373, 8.689, 8.665], [6.703, 1.417, 4.978], [2.67, 3.936, 4.206], [9.048, 9.214, 7.067], [5.724, 5.199, 3.279], [6.966, 5.806, 8.098], [1.253, 6.896, 0.515], [5.422, 6.415, 5.767], [3.497, 0.627, 1.741], [1.682, 9.429, 7.362], [4.818, 2.496, 3.204], [2.47, 7.094, 5.858], [2.187, 6.016, 1.481]]}}, "structure_relaxed_by_dft": {"cubic_cell_side_angstrom": 10.09, "positions_angstrom": {"B": [[1.054, 6.628, 6.431], [3.286, 6.121, 8.324], [4.796, 1.006, 2.582], [8.638, 6.112, 6.181], [0.43, 4.347, 10.083], [0.677, 9.495, 3.406], [3.313, 3.209, 3.026], [2.77, 7.183, 4.229], [4.075, 1.745, 6.391], [1.793, 6.859, 9.037], [6.887, 7.261, 8.349], [7.512, 1.681, 6.245], [9.907, 6.281, 0.633], [1.818, 4.471, 1.124], [5.499, 7.969, 6.135], [5.389, 3.821, 3.117], [2.37, 4.832, 8.482], [2.773, 9.433, 2.398], [1.171, 8.214, 1.158], [5.896, 8.704, 2.044], [6.029, 5.301, 7.018], [1.695, 10.008, 5.748], [4.308, 9.512, 3.973], [6.401, 8.312, 0.141], [4.983, 9.663, 8.141], [3.566, 0.138, 5.4], [6.357, 5.913, 4.636], [2.375, 1.607, 5.789], [3.62, 4.179, 5.585], [4.078, 7.333, 0.166], [5.464, 2.352, 4.685], [0.326, 8.649, 7.547], [1.634, 6.054, 2.911], [2.761, 8.708, 6.352], [3.231, 8.907, 8.183], [9.185, 9.281, 5.428], [7.54, 8.806, 7.384], [1.356, 0.937, 7.236], [6.223, 0.274, 6.013], [4.831, 5.939, 2.303], [9.454, 5.836, 4.381], [2.774, 1.34, 8.867], [9.499, 6.417, 8.425], [3.777, 6.095, 5.685], [4.303, 7.703, 2.075], [6.844, 0.052, 4.12], [3.124, 5.105, 6.986], [4.051, 9.854, 0.439], [9.705, 3.113, 6.847], [8.139, 4.814, 8.705], [9.462, 2.476, 8.459], [2.928, 5.441, 4.131], [2.587, 2.181, 7.407], [2.006, 3.188, 8.664], [2.694, 1.806, 1.229], [1.907, 3.873, 7.061], [8.802, 0.714, 6.903], [7.935, 7.582, 3.925], [1.566, 1.998, 10.006], [1.713, 3.185, 5.216]], "C": [[10.009, 1.602, 7.282], [0.449, 9.635, 4.81], [7.767, 8.923, 4.699], [0.568, 4.025, 6.086], [8.366, 3.485, 7.888], [0.481, 2.877, 9.514], [0.039, 5.526, 5.815], [0.658, 7.141, 7.932], [5.67, 9.874, 3.1], [3.318, 7.496, 8.902], [2.568, 3.239, 1.643], [9.394, 5.342, 9.578], [3.712, 0.108, 9.101], [0.101, 6.201, 3.09], [7.221, 3.028, 6.99], [7.119, 7.883, 1.509], [1.213, 9.265, 2.088], [4.312, 8.941, 6.757], [8.129, 7.363, 2.345], [3.513, 8.306, 3.323], [7.944, 6.154, 4.759], [4.934, 0.46, 6.807], [4.89, 3.197, 5.881], [6.74, 8.889, 5.885], [9.312, 6.616, 2.019], [6.033, 3.761, 6.731], [8.177, 6.646, 7.597], [3.789, 6.282, 1.289], [4.891, 8.588, 0.757], [6.438, 8.757, 8.635], [6.675, 1.389, 4.958], [2.671, 3.947, 4.264], [9.036, 9.248, 7.083], [5.646, 5.231, 3.343], [6.934, 5.739, 8.237], [1.323, 6.884, 0.477], [5.379, 6.403, 5.867], [3.528, 0.595, 1.702], [1.632, 9.46, 7.331], [4.794, 2.469, 3.189], [2.371, 7.278, 5.737], [2.261, 5.982, 1.446]]}}, "run_times": ["melt and quenches on learned NEPs in LAMMPS, and an anneal on PET-MAD-S 1.6, 6 runs (98 to 102 atoms): 2,603 to 7,208 s each on 4 vCPUs (AMD EPYC, Intel Xeon).", "r²SCAN+rVV10 relaxation in VASP, 5 runs (98 to 102 atoms): 532 to 1,086 s each on 16 vCPUs (AMD EPYC, Intel Xeon).", "r²SCAN response to a field in VASP, 2 runs (98 to 102 atoms): 1,342 to 1,860 s each on 16 vCPUs (AMD EPYC).", "r²SCAN+rVV10 force constants in VASP, 2 runs (98 to 102 atoms): 346 to 536 s each on 16 vCPUs (AMD EPYC, Intel Xeon).", "r²SCAN+rVV10 elastic constants in VASP, 5 runs (98 to 102 atoms): 703 to 1,711 s each on 16 vCPUs (AMD EPYC).", "HSE06 levels in VASP, 4 runs (98 to 102 atoms): 47 to 105 s each on 16 vCPUs (AMD EPYC, Intel Xeon).", "r²SCAN optical spectrum in VASP, 4 runs (98 to 102 atoms): 178 to 258 s each on 16 vCPUs (AMD EPYC, Intel Xeon).", "r²SCAN response to a field in VASP (again, by damped steps, as the Born charges had missed their sum rule) (102 atoms): 4,901 s on 16 vCPUs (Intel Xeon).", "r²SCAN response to a field in VASP, with no result, 2 runs: 42 to 2,252 s each on 16 vCPUs (AMD EPYC, Intel Xeon)."]}